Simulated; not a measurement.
{"material": "amorphous SiO₂/largely crystalline HfO₂ with an oxide layer of 50% Mo and 50% Pm", "family": "dipole layers between amorphous silica and largely crystalline hafnia", "design": {"dopant": "Mo", "codopant": "Pm", "share": 50}, "added_cations_1e14_per_cm2": {"Mo": 3.63, "Pm": 3.63}, "method": "Learned potentials made this structure. NEP89 quenched the two films, and PET-MAD relaxed them, and then, with every mass set to 25 u, melted the middle of the stack at 5000 K, held it at 3200 K for 4.5 ps, cooled it to 1400 K in 9 ps and then to 100 K, and relaxed it. r²SCAN in our DFT code at 500 eV (PAW, Γ point, dipole correction) then relaxed it for up to 12 steps, towards 0.12 eV/Å. Atoms tagged 0 stayed where the potentials put them, and those tagged 2 moved as one body. The undoped stacks' and crystalline oxides' values were calculated beforehand in our DFT code, with the same PAW files. A threshold shift is the vacuum step of a blank, which is the same stack with a layer of HfO₂, less this stack's. The learned potential is poor for open 4f shells, so it melted La in place of Pm, and only the DFT relaxation tells the two apart. There Pm is trivalent, with its 4f electrons held in the core, so their levels are left out of the gap.", "check_against_measurements": "This method missed its check: for six elements, differences between mean shifts were 0.32 V off, where 0.25 was allowed and predicting no change gives 0.44. That supports a large change's direction, and not its size. The other quantities are unchecked. No measured shift was compared for Mo. No measured shift was compared for Pm.", "limits": "There is no silicon channel, gate metal or fixed charge, and the layer was put at the interface by hand. The potentials have no explicit long-range electrostatics. PET-MAD's energies favour large dipoles more than r²SCAN's do, so it probably exaggerates differences between layers. The slab's free faces can set its gap. The melt's height is fixed by an assumed volume for each oxide, which the added thickness mostly repeats.", "note": "This is one small glass. Its step scatters from glass to glass by 0.6 to 1.2 V, depending on the layer, so only the mean of many is a prediction. A state's shares are as our DFT code divides it among the atoms, and another division would give other shares.", "caution": "Some of these results are doubtful; see the notes after them.", "zero_of_the_shifts": "The blank only adds HfO₂ to HfO₂, which should shift nothing, yet its vacuum step lies 0.26 ± 0.05 V from that of the stack with no layer, for an unknown cause. So the zero of these shifts is unsure by about that much, and those from the blank were mostly more negative than the measured ones.", "threshold_shift_of_all_cells_V": {"mean": -0.366, "standard_error": 0.074, "cells": 124, "mean_from_the_stack_with_no_layer": -0.095}, "r2SCAN": {"vacuum_step_hafnia_less_silica_eV": -1.291, "slab_gap_eV": 2.491, "highest_filled_state_shares": {"O": 0.95, "Si": 0.0, "Hf": 0.05, "Mo": 0.0, "Pm": 0.0}, "lowest_empty_state_shares": {"O": 0.39, "Si": 0.0, "Hf": 0.05, "Mo": 0.55, "Pm": 0.01}, "threshold_shift_V": -0.28, "largest_force_left_eV_per_angstrom": 1.05, "dopants": {"Mo": {"effective_coordination_number": 4.19, "oxygen_bond_angstrom": 1.794, "share_of_its_oxygens_on_Si": 0.0, "share_of_its_oxygens_on_Hf": 0.67}, "Pm": {"effective_coordination_number": 5.17, "oxygen_bond_angstrom": 2.368, "share_of_its_oxygens_on_Si": 0.35, "share_of_its_oxygens_on_Hf": 0.4}}, "Si_O_Si_bridges": 44, "oxygens_on_one_Si": 8, "O_O_bonds": 0}, "structure_from_the_learned_potentials": {"cell_angstrom": [10.5, 10.5, 30.0], "elements": "O Si Si O O Si Si O O Si O O O O O O Si Si O O O O O Si O O O O O Si O O Si Si Si O O O O O Si O Si O O Si O Si O O O O O O Si Si Si O Si O Si O O O O O Si Si Si O O O O O O O Hf O O Hf Hf O Hf O Hf O O Hf O O O Hf O O Hf O Hf O O Hf O O O O Hf O O O Hf Hf O O O Hf O Hf O Hf O O O Hf O Hf O Hf O O O Hf O O Hf O O Hf O Hf O O O Hf O O O O O O O Mo O Pm Pm O Mo O Mo O O O Pm O O O O O Pm Mo O O", "tags": "01110110100100100000110011110000010110001101001101000110001101001101100012212112121121211212222111121122221221122221211121122112121112212211212211111111111111111111111111", "positions_angstrom": [[3.617, 1.126, 7.343], [8.241, 0.667, 13.155], [7.428, 2.27, 10.929], [8.04, 1.042, 10.061], [2.63, 7.328, 5.517], [4.365, 8.14, 12.565], [1.505, 1.226, 10.762], [6.095, 4.151, 5.754], [3.056, 8.817, 13.193], [1.507, 3.139, 6.14], [9.418, 0.23, 5.971], [1.399, 7.877, 9.739], [2.141, 4.634, 5.901], [0.182, 6.115, 5.963], [6.132, 2.811, 10.107], [10.441, 2.784, 5.807], [6.279, 2.517, 5.944], [1.749, 6.162, 6.293], [7.219, 9.412, 6.822], [8.988, 1.961, 7.894], [1.803, 10.279, 11.418], [8.472, 3.436, 11.21], [2.459, 2.173, 5.243], [8.832, 9.543, 6.923], [5.915, 6.292, 10.669], [9.177, 7.487, 19.396], [4.49, 8.482, 10.969], [0.342, 5.671, 10.79], [9.32, 8.074, 6.527], [2.61, 7.685, 8.612], [4.846, 8.746, 6.284], [6.202, 2.205, 7.543], [6.778, 5.261, 6.744], [7.159, 8.528, 13.992], [9.443, 6.507, 6.899], [0.194, 1.17, 9.833], [6.588, 5.123, 12.892], [1.699, 2.822, 7.734], [9.465, 6.393, 8.53], [7.808, 2.2, 5.492], [9.493, 8.649, 12.098], [2.986, 2.515, 14.318], [3.26, 8.761, 6.06], [9.454, 7.871, 10.685], [5.09, 1.649, 5.227], [9.194, 1.832, 6.269], [2.76, 1.676, 9.837], [1.657, 9.567, 12.874], [9.324, 9.931, 8.422], [9.941, 6.184, 14.728], [3.969, 6.852, 8.926], [2.619, 8.9, 7.538], [6.53, 4.688, 8.244], [0.455, 8.446, 12.781], [5.324, 5.426, 11.987], [3.077, 2.262, 8.371], [6.088, 8.315, 7.19], [6.265, 6.781, 6.699], [10.497, 6.915, 9.808], [1.34, 2.304, 11.972], [3.602, 1.123, 5.713], [4.276, 4.292, 11.575], [8.343, 5.433, 6.4], [1.749, 6.509, 7.9], [7.095, 1.483, 12.357], [9.123, 10.221, 12.143], [5.746, 3.326, 8.621], [9.294, 0.911, 9.087], [5.158, 7.469, 9.878], [5.972, 8.356, 8.822], [3.092, 10.142, 5.21], [4.138, 3.494, 8.471], [4.609, 3.217, 19.561], [0.198, 7.813, 22.767], [0.247, 9.564, 24.721], [1.128, 8.365, 18.727], [1.612, 9.562, 23.246], [6.39, 5.308, 18.476], [1.514, 3.879, 18.94], [6.861, 2.555, 23.265], [0.264, 7.92, 20.491], [5.45, 0.81, 22.776], [3.377, 4.519, 18.782], [1.276, 2.546, 21.231], [9.453, 4.306, 24.357], [9.466, 3.685, 17.233], [8.305, 9.56, 24.787], [5.792, 0.877, 20.557], [3.07, 6.456, 18.078], [7.973, 4.305, 22.978], [8.778, 4.65, 19.852], [6.861, 6.056, 23.265], [3.048, 9.56, 24.781], [8.307, 6.06, 24.787], [1.612, 2.561, 23.244], [6.455, 9.454, 21.117], [6.684, 7.117, 17.198], [9.757, 0.824, 16.932], [4.031, 0.591, 19.928], [6.864, 9.557, 23.26], [3.469, 8.317, 20.357], [5.167, 1.567, 15.978], [5.491, 2.556, 24.737], [5.446, 4.305, 22.778], [1.611, 6.062, 23.246], [2.727, 7.812, 22.962], [0.87, 3.105, 15.757], [7.976, 7.807, 22.973], [9.451, 7.808, 24.356], [5.938, 4.379, 20.526], [6.078, 7.908, 18.99], [5.447, 7.801, 22.778], [8.306, 2.555, 24.79], [9.453, 0.809, 24.355], [5.492, 6.054, 24.737], [0.688, 2.073, 13.956], [0.196, 4.311, 22.765], [0.446, 2.14, 17.702], [5.71, 8.625, 13.302], [1.909, 7.947, 15.858], [0.248, 2.561, 24.722], [0.265, 4.124, 20.536], [2.2, 5.475, 14.455], [4.194, 4.309, 24.359], [5.491, 9.558, 24.728], [5.127, 7.468, 20.72], [7.021, 0.379, 19.028], [2.73, 0.81, 22.96], [9.361, 9.764, 20.579], [4.195, 7.808, 24.359], [0.971, 6.028, 20.932], [1.39, 9.663, 21.109], [0.101, 0.862, 20.666], [2.726, 4.314, 22.963], [0.247, 6.06, 24.723], [7.792, 9.035, 19.529], [0.201, 0.815, 22.765], [4.196, 0.808, 24.357], [3.76, 3.96, 16.829], [7.914, 8.853, 17.468], [7.978, 0.808, 22.97], [2.664, 9.809, 19.374], [3.049, 2.561, 24.773], [3.049, 6.063, 24.778], [6.704, 6.129, 21.203], [1.2, 0.708, 19.009], [9.222, 1.636, 13.979], [2.464, 1.453, 16.955], [3.657, 9.299, 17.607], [0.706, 5.037, 15.238], [0.781, 5.637, 16.9], [2.164, 4.704, 12.062], [8.808, 5.235, 12.425], [8.336, 5.973, 17.102], [8.14, 4.378, 18.193], [0.197, 4.052, 13.484], [3.299, 7.721, 16.878], [6.721, 2.591, 21.151], [7.242, 7.672, 15.308], [4.235, 6.526, 12.678], [7.544, 0.815, 16.781], [4.844, 7.185, 16.157], [1.28, 0.16, 13.98], [8.289, 7.92, 12.95], [7.162, 2.918, 18.078], [7.58, 10.123, 14.276], [10.106, 7.721, 16.988], [3.61, 2.365, 15.971], [9.853, 2.371, 19.549], [4.272, 5.629, 20.336]]}, "structure_after_r2SCAN": {"cell_angstrom": [10.5, 10.5, 30.0], "elements": "O Si Si O O Si Si O O Si O O O O O O Si Si O O O O O Si O O O O O Si O O Si Si Si O O O O O Si O Si O O Si O Si O O O O O O Si Si Si O Si O Si O O O O O Si Si Si O O O O O O O Hf O O Hf Hf O Hf O Hf O O Hf O O O Hf O O Hf O Hf O O Hf O O O O Hf O O O Hf Hf O O O Hf O Hf O Hf O O O Hf O Hf O Hf O O O Hf O O Hf O O Hf O Hf O O O Hf O O O O O O O Mo O Pm Pm O Mo O Mo O O O Pm O O O O O Pm Mo O O", "tags": "01110110100100100000110011110000010110001101001101000110001101001101100012212112121121211212222111121122221221122221211121122112121112212211212211111111111111111111111111", "positions_angstrom": [[3.617, 1.126, 7.343], [8.149, 0.679, 13.104], [7.372, 2.272, 10.918], [7.994, 1.059, 10.035], [2.63, 7.328, 5.517], [4.26, 8.225, 12.521], [1.473, 1.278, 10.748], [6.095, 4.151, 5.754], [2.969, 8.901, 13.195], [1.507, 3.139, 6.14], [9.418, 0.23, 5.971], [1.39, 7.883, 9.733], [2.141, 4.634, 5.901], [0.182, 6.115, 5.963], [6.079, 2.823, 10.113], [10.441, 2.784, 5.807], [6.279, 2.517, 5.944], [1.749, 6.162, 6.293], [7.219, 9.412, 6.822], [8.988, 1.961, 7.894], [1.717, 10.329, 11.414], [8.415, 3.428, 11.219], [2.459, 2.173, 5.243], [8.832, 9.543, 6.923], [5.876, 6.356, 10.713], [8.694, 7.596, 19.274], [4.36, 8.514, 10.912], [0.326, 5.693, 10.818], [9.32, 8.074, 6.527], [2.61, 7.685, 8.612], [4.846, 8.746, 6.284], [6.202, 2.205, 7.543], [6.778, 5.261, 6.744], [7.027, 8.583, 13.899], [9.443, 6.507, 6.899], [0.151, 1.215, 9.838], [6.533, 5.166, 12.899], [1.699, 2.822, 7.734], [9.465, 6.393, 8.53], [7.808, 2.2, 5.492], [9.416, 8.668, 12.082], [2.709, 2.729, 14.306], [3.26, 8.761, 6.06], [9.427, 7.857, 10.686], [5.09, 1.649, 5.227], [9.194, 1.832, 6.269], [2.749, 1.661, 9.826], [1.563, 9.647, 12.878], [9.324, 9.931, 8.422], [9.563, 6.155, 14.496], [3.969, 6.852, 8.926], [2.619, 8.9, 7.538], [6.53, 4.688, 8.244], [0.366, 8.518, 12.798], [5.248, 5.489, 12.023], [3.077, 2.262, 8.371], [6.088, 8.315, 7.19], [6.265, 6.781, 6.699], [10.495, 6.922, 9.808], [1.311, 2.388, 11.931], [3.602, 1.123, 5.713], [4.171, 4.383, 11.618], [8.343, 5.433, 6.4], [1.749, 6.509, 7.9], [6.985, 1.467, 12.316], [9.026, 10.234, 12.094], [5.746, 3.326, 8.621], [9.266, 0.914, 9.088], [5.125, 7.503, 9.881], [5.972, 8.356, 8.822], [3.092, 10.142, 5.21], [4.138, 3.494, 8.471], [4.519, 3.195, 19.46], [-0.257, 7.924, 22.706], [-0.208, 9.675, 24.661], [0.68, 8.405, 18.701], [1.158, 9.674, 23.186], [5.982, 5.419, 18.244], [1.328, 3.946, 18.995], [6.407, 2.667, 23.205], [-0.251, 7.999, 20.441], [4.996, 0.922, 22.716], [3.202, 4.535, 18.764], [0.823, 2.656, 21.173], [8.998, 4.418, 24.297], [9.472, 4.04, 17.745], [7.851, 9.671, 24.726], [5.327, 1.1, 20.416], [2.771, 6.445, 17.925], [7.518, 4.417, 22.918], [7.911, 4.507, 19.74], [6.407, 6.168, 23.204], [2.594, 9.672, 24.721], [7.852, 6.171, 24.726], [1.158, 2.673, 23.184], [6.01, 9.605, 20.99], [6.298, 7.243, 17.063], [9.304, 1.112, 16.884], [3.532, 0.662, 19.944], [6.41, 9.669, 23.2], [3.046, 8.31, 20.287], [4.84, 1.474, 15.902], [5.037, 2.667, 24.677], [4.991, 4.417, 22.718], [1.157, 6.174, 23.186], [2.273, 7.924, 22.902], [0.418, 3.283, 15.694], [7.521, 7.919, 22.913], [8.997, 7.92, 24.296], [5.844, 4.502, 20.41], [5.701, 8.025, 18.868], [4.992, 7.913, 22.718], [7.851, 2.667, 24.73], [8.999, 0.92, 24.295], [5.038, 6.166, 24.677], [0.535, 2.176, 13.889], [-0.259, 4.422, 22.705], [0.12, 2.244, 17.662], [5.621, 8.796, 13.162], [1.465, 8.08, 15.845], [-0.206, 2.673, 24.662], [-0.168, 4.167, 20.379], [1.913, 5.629, 14.322], [3.74, 4.421, 24.298], [5.036, 9.67, 24.667], [4.768, 7.588, 20.634], [6.544, 0.57, 18.858], [2.275, 0.921, 22.9], [8.909, 9.87, 20.492], [3.74, 7.92, 24.298], [0.402, 6.11, 20.817], [0.948, 9.723, 21.051], [-0.303, 0.931, 20.614], [2.271, 4.426, 22.902], [-0.207, 6.171, 24.663], [7.336, 9.237, 19.399], [-0.254, 0.927, 22.704], [3.741, 0.92, 24.297], [3.591, 3.961, 16.799], [7.55, 9.002, 17.334], [7.524, 0.92, 22.91], [2.237, 9.836, 19.36], [2.594, 2.672, 24.713], [2.594, 6.174, 24.718], [6.35, 6.301, 21.148], [0.792, 0.756, 18.931], [9.117, 1.67, 13.894], [2.085, 1.575, 16.828], [3.219, 9.351, 17.599], [0.402, 5.162, 15.092], [0.43, 5.816, 16.734], [2.045, 4.711, 12.104], [8.699, 5.285, 12.31], [8.021, 6.106, 16.914], [7.751, 4.525, 17.882], [0.033, 4.11, 13.328], [2.897, 7.8, 16.804], [6.386, 2.673, 21.136], [6.954, 7.718, 15.205], [4.188, 6.62, 12.714], [7.136, 0.835, 16.625], [4.474, 7.428, 16.026], [1.188, 0.276, 13.952], [8.179, 7.953, 12.898], [7.004, 3.151, 17.145], [7.502, 10.155, 14.256], [9.747, 7.795, 17.041], [3.356, 2.411, 15.929], [9.463, 2.426, 19.528], [4.047, 5.682, 20.204]]}, "notes_on_the_results": {"known_limit": "Where our DFT code holds a lanthanide's 4f shell in the core, it uses pslibrary's PAW files with an added f projector. That projector was set by agreement with VASP, so a repeat in VASP isn't wholly independent. "}, "run_times": ["melt and quench of 2 cells with the learned potential PET-MAD, 64 runs (170 atoms): 2,472 to 7,018 s each on 4 vCPUs (AMD EPYC, Intel Xeon).", "r²SCAN relaxation in our DFT code, 126 runs (170 atoms): 130 to 1,284 s each on 16 vCPUs (AMD EPYC, Intel Xeon).", "HSE06 single point in our DFT code, 4 runs (170 atoms): 498 to 1,972 s each on 16 vCPUs (AMD EPYC, Intel Xeon)."]}